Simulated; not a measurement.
{"formula": "La4GaN2", "space_group": "Cmcm", "property": "magnetic ground state among collinear orders", "method": {"name": "r²SCAN", "program": "dft", "known_error": "On metals with no moment on V to Ni or in an f shell in our tests, it told rightly whether a magnet has a net moment or is an antiferromagnet in 4 of 7, gave moments to 7 of 18 that have no magnetic order, and made weak magnets' moments several times too large. Its competing phases and elements may have used any of our builds. Put on one zero, their energies agreed within 0.13 meV per atom in nine of ten, but about one magnetic run in fifty ended in another state."}, "notes": ["The moments are spins alone, and a site's is that within a sphere whose radius is about 0.4 of its atom's shortest bond.", "A label such as La2 counts that element's sites, in the structure's order."], "caution": "Some of these results are doubtful; see the notes after them.", "structure": {"cell": {"a": 3.851, "b": 12.806, "c": 13.51}, "sites": [["La", "4a", 0, 0, 0], ["La", "4c", 0, 0.4239, 0.25], ["La", "8f", 0, 0.262, 0.6061], ["Ga", "4c", 0, 0.1081, 0.25], ["N", "8f", 0, 0.3619, 0.054]], "relaxed_in": "r²SCAN", "starting_structure": "a calculated one from the Alexandria database"}, "values": {"magnetic_order": "antiferromagnetic", "kind_of_order_is_decided_in_this_method": true, "net_moment_μB_per_formula_unit": 0.0, "site_moments_μB": {"La2": [0.01, -0.01], "La3": [0.03, -0.03], "Ga": [0.02, -0.02], "N": [0.01, -0.01]}, "list_of_orders": [{"order": "the ground state's order (spins opposed in half of the La3–La3 pairs at 3.45 Å, half at 6.69 Å and none at 6.72 Å)", "energy_meV_per_magnetic_atom": -5.3}, {"order": "spins opposed in half of the La3–La3 pairs at 3.45 Å, half at 6.69 Å and all at 6.72 Å", "energy_meV_per_magnetic_atom": -5.1}, {"order": "spins opposed in half of the La3–La3 pairs at 3.45 Å, all of the La1–La1 pairs at 3.85 Å, all of the La1–La3 pairs at 5.31 Å, half of the La3–La3 pairs at 6.69 Å and half at 6.72 Å", "energy_meV_per_magnetic_atom": -2.8}, {"order": "parallel spins", "energy_meV_per_magnetic_atom": 0}]}, "ground_state": {"method": "r²SCAN", "program": "dft", "energy_above_hull_meV_per_atom": 85}, "notes_on_the_results": {"notes": ["By their coarse meshes of k-points, the list's energies can be several meV off.", "Spins are opposed in half of the La3–La3 pairs at 3.47 Å and in all at 3.85 Å. Each spin is spread over several atoms or lies between them. The spin density's absolute value adds up to 0.80 μB per formula unit, and the moments within atomic spheres, without their signs, to 0.11. The state that counts as parallel spins has a net moment of 0.90 μB per formula unit. DFT often gives a metal weak moments that the real one lacks, so this one's may not be real.", "This is the lowest state found from 17 collinear starts. The list's distances and energies, per magnetic atom, are from rougher runs with fewer k-points, on the structure relaxed from parallel spins. With the two compared states relaxed and with the full k-points, this state lies 7.2 meV per magnetic atom below parallel spins. Most of the moment lies outside the spheres of the atoms that count as magnetic, so these energies aren't couplings between those atoms' spins. The list leaves out the starts that lost their opposed spins, or that were compared only on other k-points, and some higher states. On the structure relaxed from parallel spins, this order lies 6.3 meV per magnetic atom below them with the full k-points, and 6.4 below them with a finer mesh. The atoms that count as magnetic here are half of the La.", "Another opposed order of its spins, which wasn't relaxed, may lie as low, and would have somewhat different moments and bands."]}}